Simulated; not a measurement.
{"formula": "RbNaS", "space_group": "P4/nmm", "property": "point defect", "of": {"defect": "F on S's site"}, "method": {"name": "r²SCAN+rVV10 supercell at one k-point, searched from several starting structures in PBEsol, corrected for its size, and set against HSE06's band edges", "program": "VASP 6.6.1, with our DFT code for the band edges and the permittivity, and pydefect 0.10.1 for the correction"}, "notes": ["Charges from +1 to −1 were calculated, in a supercell of 48 atoms whose images lie 12.0 Å apart. There, at one mean-value k-point, away from Γ, VASP relaxed twelve defect structures with PBEsol, and then, with r²SCAN+rVV10, the best at each charge that the defect held. A relaxation stops, often at its first step in the second functional, once it is predicted to gain under 4 meV more in the first or 8 meV in the second, and that gain is counted. One that runs out of steps may have up to 50 meV left. The size correction (after Kumagai and Oba) uses a static permittivity of 6.9 to 7.6 by axis.", "The remaining notes are on the crystal's structure and ground state.", "The gap in r²SCAN+rVV10 is typically 20 to 30% too narrow, by our tests."], "caution": "Some of these results are doubtful; see the notes after them.", "values": {"host_band_gap_eV": 3.46, "stable_charges": [1, 0], "transition_levels": [{"charges": "+1/0", "above_valence_band_eV": 2.72, "below_conduction_band_eV": 0.74}], "formation_energy_with_fermi_level_at_valence_band_top_eV": {"+1": -1.61, "0": 1.11, "-1": 4.77}, "formation_energy_with_fermi_level_in_mid_gap_eV": 0.12, "growth_for_these_energies": {"favours_the_defect": "most", "chemical_potentials_from_elements_at_0_K_eV": {"F": -5.83, "S": -3.76}, "in_equilibrium_with": ["elemental Rb", "solid NaF from the Materials Project"]}, "unpaired_electrons": {"+1": 0, "0": 1}, "capture_of_a_carrier": {"charge_before": 0, "captures": "hole", "zero_phonon_line_eV": 2.72, "relaxation_energy_eV": 0.61, "mean_phonon_energy_meV": 25, "huang_rhys_factor": 24.9, "classical_barrier_to_nonradiative_capture_eV": 1.83, "emission_peak_if_radiative_eV": 2.11, "emission_width_at_300_K_eV": 0.43}}, "structure": {"origin_choice": 2, "cell": {"a": 4.664, "c": 7.508}, "sites": [["Rb", "2c", 0.25, 0.25, 0.3509], ["Na", "2a", 0.75, 0.25, 0], ["S", "2c", 0.25, 0.25, 0.7943]], "relaxed_in": "r²SCAN+rVV10", "starting_structure": "a measured one from the Crystallography Open Database"}, "ground_state": {"method": "r²SCAN+rVV10", "program": "our DFT code", "energy_above_hull_meV_per_atom": 0, "magnetic_order": "none"}, "notes_on_the_results": {"notes": ["Aligned by the mean electrostatic potential, HSE06's valence-band top lies 0.41 eV below r²SCAN+rVV10's, and its conduction-band bottom 0.08 eV above r²SCAN+rVV10's, whose gap is 2.98 eV with the supercell's settings. Unless it is said below, a deep level stays put while those edges move, so its depth changes by that edge's shift.", "No negative state was found to be stable in the gap (though the crossing (0/−1) lies only 0.20 eV inside the conduction band).", "At a charge of +1, it has 4 Na at 2.31 Å and 1 Rb at 3.12 Å, where S had 4 Na at 2.80 Å and 5 Rb at 3.33 to 3.47 Å (of which 5 Rb are now 4.11 to 4.61 Å away), and lies 1.1 Å off the site. At a charge of 0, with one unpaired electron and 69% of the atoms' spin on five Rb, it has 4 Na at 2.24 Å and 1 Rb at 2.75 Å, where S had 4 Na at 2.80 Å and 5 Rb at 3.33 to 3.47 Å (of which 5 Rb are now 4.32 to 5.08 Å away), and lies 1.5 Å off the site.", "At a charge of 0 the defect can capture a hole from the valence-band top, which frees 2.72 eV. The atoms then move, by 2.7 amu^½ Å in mass-weighted distance, and give 0.61 eV to phonons, so the emission peaks at 2.11 eV. Of that relaxation, 0.29 eV is the correction for the cell's size, mostly for the ions' polarisation beyond it. The motion and its forces are only those within the cell. By the forces that set off that motion, the phonons' mean energy is 25 meV, and so the Huang–Rhys factor is 25. That makes the band 0.29 eV wide at half its height in the cold, and 0.43 eV at 300 K. The two states' parabolas cross 1.8 eV up, which is the classical barrier to capture without light. Any error in HSE06's gap passes into these energies. Stiff modes rule the phonons' mean energy, so the Huang–Rhys factor is a lower bound. The hole is taken from its band's edge, though by this method it first traps itself in this crystal, by 0.19 eV, which would lower the zero-phonon line by as much. In our tests in GaN, this method's emission peaks were 0.15 to 0.9 eV too low.", "F₂ is taken as no richer than at 1000 K and 1 bar, and all else is at 0 K. With the Fermi level less than 1.61 eV above the valence-band top its energy is below zero, so it would form until it had pushed the Fermi level back.", "Only the nearest neighbours are listed, so longer bonds may be left out. HSE06 often makes so wide a gap too narrow, by a few tenths of an eV or, in the widest, by over 2 eV, so levels may lie further from one edge or both than is given, and one just inside the true gap may be missed. The edges' error also passes into the formation energies of charged states, and of those with a shallow or localised carrier.", "The remaining notes are on the crystal's structure and ground state.", "Learned potentials relaxed some other structures of this formula and put them higher, and DFT didn't calculate them, so one may still be lower."], "on_the_method": {"known_error": "Twenty donors' levels were 0.15 eV from measured ones on average, but the seven deeper than 0.1 eV were 0.4 off and the worst 1.4; formation energies were 0.5 eV off for Schottky and Frenkel pairs, nearly all in halides, and a like calculation of neutral oxygen vacancies was 0.8 eV off."}}, "run_times": {"this_property": ["Our DFT code, r²SCAN single point, 2 runs (6 atoms): 6 s (75 k-points) and 9 s (256 k-points) on 4 vCPUs (AMD EPYC).", "Our DFT code, r²SCAN single point with band energies, 3 runs (6 atoms, 75 k-points): from 4 s (bands at 5 k-points) to 10 s (bands at 63 k-points) on 4 vCPUs (AMD EPYC), summing to 22 s.", "Our DFT code, HSE06 single point (6 atoms, 32 k-points): 8 s on 16 vCPUs (Intel Xeon).", "Our DFT code, r²SCAN single point with band energies (6 atoms, 128 k-points, bands at 4 k-points): 5 s on 4 vCPUs (Intel Xeon).", "Our DFT code, r²SCAN DFPT Γ-point phonons, permittivity and Born charges with their ground state (6 atoms, 75 k-points, further k-points of its own for the field's response): 22 s on 4 vCPUs (Intel Xeon).", "pydefect, finite-size charge corrections, 13 runs: 1 to 2 s each on 4 vCPUs (AMD EPYC), summing to 25 s.", "Its runs, timed or not, include those on the perfect crystal, and any on an element, but not those behind its hull of competing phases."]}}